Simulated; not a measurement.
{"formula": "BaLaAgTe3", "space_group": "Cmcm", "property": "large polarons", "method": {"name": "r²SCAN+rVV10, by Fröhlich's model and Feynman's solution of it, from the band masses, the Born charges and the vibrations at Γ, with the response to a field in r²SCAN", "program": "dft", "known_error": "In our tests on six simple semiconductors and halides, the electrons' coupling lay within 20% of the value that follows from measurements in five (listed by Devreese, arXiv:cond-mat/0004497) and was half of it in CuCl (whose measured phonon we took from memory), and holes, edges of d or f bands and compounds of Pb, Bi or Po weren't tested."}, "notes": ["Spin–orbit coupling is left out. Where an edge is made of the levels of Te, other than s levels, it can change that carrier's mass severalfold, and the other values change with the mass.", "Masses are in electron masses, at the polar phonons' energy from each band edge, and α is the Fröhlich coupling. The model leaves out short-range forces, which can trap a carrier whatever its α.", "Here k is in the reciprocal vectors of the cell that is given.", "The remaining notes are on the crystal's structure and ground state.", "r²SCAN+rVV10 puts Cu's and Ag's filled d levels too high, so such a compound's gap is typically 0.6 to 1.1 eV too narrow, and can close.", "With spin–orbit coupling a gap in r²SCAN+rVV10 is usually too narrow, so it needn't be nearer the real one than the gap without."], "caution": "Some of these results are doubtful; see the notes after them.", "values": {"electron_frohlich_coupling": 1.6, "electron_polaron_binding_meV": 27, "electron_polaron_mass_m_e": 0.93, "hole_frohlich_coupling": 1.33, "hole_polaron_binding_meV": 23, "hole_polaron_mass_m_e": 0.66, "mean_longitudinal_polar_phonon_meV": 17}, "structure": {"cell": {"a": 4.611, "b": 15.068, "c": 11.797}, "sites": [["Ag", "4c", 0, 0.4708, 0.25], ["Ba", "4c", 0, 0.7529, 0.25], ["La", "4a", 0, 0, 0], ["Te", "4c", 0, 0.0815, 0.25], ["Te", "8f", 0, 0.357, 0.0612]], "relaxed_in": "r²SCAN+rVV10", "starting_structure": "a calculated one from the Alexandria database"}, "ground_state": {"method": "r²SCAN+rVV10", "program": "dft", "energy_above_hull_meV_per_atom": 0, "magnetic_order": "none"}, "notes_on_the_results": {"notes": ["ε∞ is 7.56 and ε₀ is 14.9, and 1/ε∞ − 1/ε₀, as a mean over directions, is 0.0649. The longitudinal polar modes that screen most lie between 11 and 20 meV.", "Electrons, at the zone-boundary point k = (0, 1, 0): the conductivity mass is 0.68, and α uses ⟨√m⟩² = 0.72. Summed over the polar modes, α is 1.60, and with a mean phonon of 17 meV the length √(ħ/2mω) is 17.8 Å. The polaron is bound by 27.4 meV, and its mass is 0.93.", "Holes, at Γ: the conductivity mass is 0.50, and α uses ⟨√m⟩² = 0.50, over 2 bands. Summed over the polar modes, α is 1.33, and with a mean phonon of 17 meV the length √(ħ/2mω) is 21.4 Å. The polaron is bound by 22.6 meV, and its mass is 0.66. With the band's anisotropy, the coupling adds to the polaron's mass, to first order, as α = 1.56 would in a round band. By direction and band, the masses run from about 0.17 to 1.2 or more, so one mass stands for them only roughly.", "Each band within 0.12 eV of an edge is calculated out to 0.4 Å⁻¹ from it, and interpolated smoothly between the calculated directions. The conductivity mass is from the carriers' mean squared speed in those bands, by Boltzmann's weights. Their kT is set to two fifths of the phonons' energy, so that a parabolic band's current would be carried at that energy.", "For the coupling and the range of masses, a band is taken as a parabola in each direction, which understates α and the polaron's mass where it flattens further out. Where it doesn't reach the phonons' energy, the parabola is fitted where it comes nearest to that, and is rough. In the coupling, a split-off band counts by its Boltzmann factor at 300 K, or is left out if it's over 0.04 eV away and flat in some direction. A polaron's mass is the conductivity mass times the factor that Feynman's whole solution gives for the ellipsoid that best fits its band.", "With so narrow a calculated gap, ε∞ and a light band's mass can be far off, and the polarons' values with them."]}, "run_times": {"this_property": ["r²SCAN+rVV10 finite-difference Γ-point phonons with their ground state (12 atoms, 48 k-points): 6.8 min on 16 vCPUs (AMD EPYC).", "r²SCAN DFPT permittivity and Born charges with their ground state (12 atoms, 48 k-points, 320-point k-mesh for the field's response in a reduced basis): 8.6 min on 16 vCPUs (Intel Xeon).", "r²SCAN+rVV10 single point with band energies, 2 runs (12 atoms, 24 k-points, bands at 56 k-points): 15 s each on 16 vCPUs (AMD EPYC).", "Together these used 4.2 vCPU-hours."]}}